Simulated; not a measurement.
{"material": "amorphous SiO₂/largely crystalline HfO₂ with an oxide layer of 75% Mg and 25% La", "family": "dipole layers between amorphous silica and largely crystalline hafnia", "design": {"dopant": "La", "codopant": "Mg", "share": 75}, "added_cations_1e14_per_cm2": {"La": 1.81, "Mg": 5.44}, "method": "Learned potentials made this structure. NEP89 quenched the two films, and PET-MAD relaxed them, and then, with every mass set to 25 u, melted the middle of the stack at 5000 K, held it at 3200 K for 4.5 ps, cooled it to 1400 K in 9 ps and then to 100 K, and relaxed it. r²SCAN at 500 eV (PAW, Γ point, dipole correction) then relaxed it for up to 12 steps, towards 0.12 eV/Å. Atoms tagged 0 stayed where the potentials put them, and those tagged 2 moved as one body. The undoped stacks' and crystalline oxides' values were calculated beforehand in the DFT code, with the same PAW files. A threshold shift is the vacuum step of a blank, which is the same stack with a layer of HfO₂, less this stack's.", "check_against_measurements": "This method missed its check: for six elements, differences between mean shifts were 0.32 V off, where 0.25 was allowed and predicting no change gives 0.44. That supports a large change's direction, and not its size. The other quantities are unchecked.", "limits": "There is no silicon channel, gate metal or fixed charge, and the layer was put at the interface by hand. The potentials have no explicit long-range electrostatics. PET-MAD's energies favour large dipoles more than r²SCAN's do, so it probably exaggerates differences between layers. The slab's free faces can set its gap. The melt's height is fixed by an assumed volume for each oxide, which the added thickness mostly repeats.", "note": "This is one small glass. Its step scatters from glass to glass by 0.6 to 1.2 V, depending on the layer, so only the mean of many is a prediction. A state's shares are as the DFT code divides it among the atoms, and another division would give other shares.", "zero_of_the_shifts": "The blank only adds HfO₂ to HfO₂, which should shift nothing, yet its vacuum step lies 0.26 ± 0.05 V from that of the stack with no layer, for an unknown cause. So the zero of these shifts is unsure by about that much, and those from the blank were mostly more negative than the measured ones.", "threshold_shift_of_all_cells_V": {"mean": -0.414, "standard_error": 0.083, "cells": 127, "mean_from_the_stack_with_no_layer": -0.152}, "r2SCAN": {"vacuum_step_hafnia_less_silica_eV": -0.847, "slab_gap_eV": 3.863, "highest_filled_state_shares": {"O": 0.95, "Si": 0.03, "Hf": 0.0, "Mg": 0.01, "La": 0.0}, "lowest_empty_state_shares": {"O": 0.4, "Si": 0.0, "Hf": 0.6, "Mg": 0.0, "La": 0.0}, "threshold_shift_V": -0.541, "largest_force_left_eV_per_angstrom": 0.099, "dopants": {"La": {"effective_coordination_number": 5.27, "oxygen_bond_angstrom": 2.441, "share_of_its_oxygens_on_Si": 0.55, "share_of_its_oxygens_on_Hf": 0.64}, "Mg": {"effective_coordination_number": 4.34, "oxygen_bond_angstrom": 2.042, "share_of_its_oxygens_on_Si": 0.72, "share_of_its_oxygens_on_Hf": 0.33}}, "Si_O_Si_bridges": 39, "oxygens_on_one_Si": 18, "O_O_bonds": 0}, "structure_from_the_learned_potentials": {"cell_angstrom": [10.5, 10.5, 28.0], "elements": "O O O Si O O Si Si O O O O O O Si O O Si Si O O O Si O O Si Si Si Si O O O Si Si O O O O O O O O O Si O Si O O O O O O Si Si Si O Si O Si O Si O O Si O Si Si O O O O O O O Hf O O O Hf O O O Hf O O O O Hf Hf Hf O Hf Hf Hf O Hf Hf O Hf O Hf Hf O O O Hf Hf O O O O O Hf O O O Hf O O O Hf Hf O Hf O Hf Hf O O O O O O O O O Hf O O O O O O O Mg O Mg O La O O Mg O Mg O O O Mg La Mg O", "tags": "00101011101100111000011000001111010101111000110011001100011111110000110021212221121112122211212111211121221221111212221222212111111222112222121211111111111111111", "positions_angstrom": [[1.993, 1.491, 8.65], [4.124, 2.274, 7.253], [1.333, 0.108, 10.531], [9.264, 4.665, 5.729], [10.48, 6.478, 13.42], [5.684, 2.677, 5.222], [6.111, 10.306, 8.615], [5.127, 3.605, 12.546], [9.751, 9.626, 10.98], [8.797, 4.752, 7.284], [5.958, 1.338, 9.189], [0.436, 5.705, 9.359], [2.145, 7.383, 7.713], [10.11, 0.345, 8.406], [5.514, 2.872, 9.622], [1.431, 8.958, 12.631], [3.828, 3.078, 9.545], [0.971, 0.713, 7.643], [4.201, 2.12, 5.648], [4.209, 0.537, 5.285], [8.827, 8.846, 5.739], [3.788, 2.692, 12.727], [10.252, 0.39, 10.047], [0.707, 1.694, 6.36], [6.186, 9.282, 5.718], [2.077, 8.446, 6.481], [9.853, 7.606, 6.048], [4.667, 9.713, 6.106], [6.914, 1.884, 16.336], [5.596, 8.77, 12.667], [10.409, 4.148, 11.57], [6.336, 4.066, 8.864], [0.854, 7.152, 8.678], [9.788, 5.147, 10.385], [7.365, 2.613, 7.353], [8.261, 7.933, 13.469], [4.688, 10.034, 7.695], [5.977, 9.273, 9.878], [4.124, 7.5, 11.079], [1.098, 8.081, 9.97], [0.498, 1.214, 15.192], [10.065, 7.369, 7.675], [2.804, 2.816, 5.074], [7.881, 3.848, 8.27], [3.887, 10.146, 11.38], [10.282, 2.543, 11.944], [1.689, 9.894, 7.085], [1.978, 3.761, 7.351], [2.278, 5.613, 11.854], [8.017, 5.338, 13.368], [3.549, 8.567, 5.805], [7.71, 10.076, 7.742], [4.992, 8.943, 11.176], [3.62, 6.352, 12.184], [2.926, 2.761, 8.22], [8.186, 3.61, 5.056], [1.425, 3.113, 5.966], [9.084, 6.356, 11.214], [4.746, 10.275, 15.687], [2.096, 4.588, 14.963], [8.958, 6.577, 12.895], [9.802, 1.818, 10.556], [9.102, 2.259, 12.997], [0.876, 9.125, 11.16], [9.304, 6.249, 5.312], [7.235, 2.443, 5.73], [7.643, 9.903, 6.131], [7.726, 0.898, 5.44], [8.772, 4.106, 9.614], [4.81, 5.233, 12.452], [0.268, 4.088, 5.396], [0.856, 7.983, 5.497], [8.306, 4.833, 22.892], [1.832, 4.82, 18.167], [1.762, 3.081, 22.516], [1.238, 2.121, 12.476], [8.304, 1.334, 22.887], [0.29, 10.082, 21.13], [9.677, 8.331, 21.417], [1.717, 8.051, 18.675], [9.761, 6.508, 17.234], [0.288, 3.083, 21.128], [5.437, 8.255, 17.533], [4.211, 4.867, 19.35], [1.983, 2.281, 17.209], [3.013, 10.088, 20.932], [3.821, 1.301, 19.213], [1.762, 10.082, 22.518], [1.763, 6.58, 22.511], [7.013, 6.581, 22.519], [8.021, 1.449, 15.254], [3.221, 3.192, 18.544], [4.429, 8.333, 21.414], [2.924, 9.977, 18.818], [3.057, 8.334, 22.884], [8.32, 10.191, 18.754], [8.434, 6.415, 18.767], [9.949, 4.246, 14.937], [7.009, 3.081, 22.516], [4.154, 6.574, 17.259], [8.519, 3.189, 18.79], [0.564, 4.993, 16.393], [0.614, 1.332, 22.944], [5.823, 3.062, 11.167], [3.057, 4.831, 22.882], [9.676, 1.332, 21.416], [8.131, 3.555, 14.246], [5.865, 8.335, 22.944], [5.538, 3.08, 21.126], [1.555, 6.85, 16.14], [1.203, 10.292, 17.908], [9.904, 3.25, 17.361], [0.189, 1.364, 17.087], [3.015, 6.583, 20.928], [5.481, 1.193, 15.99], [5.541, 6.583, 21.13], [4.424, 1.331, 21.416], [0.616, 4.834, 22.942], [6.552, 9.52, 18.489], [8.264, 10.082, 20.933], [7.012, 10.082, 22.516], [9.674, 4.832, 21.417], [8.307, 8.332, 22.89], [5.804, 5.046, 16.941], [0.616, 8.329, 22.942], [2.878, 6.421, 18.803], [0.301, 8.355, 17.187], [9.519, 1.34, 19.281], [5.759, 8.991, 15.574], [7.176, 4.664, 18.539], [5.579, 6.013, 15.249], [8.263, 6.582, 20.934], [0.291, 6.581, 21.122], [5.864, 4.832, 22.941], [4.375, 3.648, 17.003], [9.57, 4.86, 19.386], [4.428, 4.831, 21.412], [5.863, 1.331, 22.942], [3.01, 3.077, 20.929], [3.055, 1.333, 22.892], [6.871, 6.895, 17.578], [8.26, 3.085, 20.932], [4.214, 8.317, 19.267], [5.543, 10.083, 21.123], [3.496, 9.184, 13.132], [3.977, 9.807, 17.081], [1.062, 4.879, 13.142], [7.036, 3.527, 16.155], [9.335, 10.23, 14.247], [0.304, 8.913, 15.283], [3.324, 7.213, 13.658], [3.458, 6.109, 15.348], [9.288, 8.351, 19.142], [2.865, 1.378, 11.434], [6.2, 3.293, 13.681], [3.645, 10.481, 14.556], [7.379, 1.607, 17.883], [1.269, 7.65, 14.182], [2.62, 2.272, 14.781], [6.335, 7.526, 14.039], [9.317, 10.07, 17.023]]}, "structure_after_r2SCAN": {"cell_angstrom": [10.5, 10.5, 28.0], "elements": "O O O Si O O Si Si O O O O O O Si O O Si Si O O O Si O O Si Si Si Si O O O Si Si O O O O O O O O O Si O Si O O O O O O Si Si Si O Si O Si O Si O O Si O Si Si O O O O O O O Hf O O O Hf O O O Hf O O O O Hf Hf Hf O Hf Hf Hf O Hf Hf O Hf O Hf Hf O O O Hf Hf O O O O O Hf O O O Hf O O O Hf Hf O Hf O Hf Hf O O O O O O O O O Hf O O O O O O O Mg O Mg O La O O Mg O Mg O O O Mg La Mg O", "tags": "00101011101100111000011000001111010101111000110011001100011111110000110021212221121112122211212111211121221221111212221222212111111222112222121211111111111111111", "positions_angstrom": [[1.993, 1.491, 8.65], [4.124, 2.274, 7.253], [1.359, 0.088, 10.481], [9.264, 4.665, 5.729], [10.551, 6.465, 13.304], [5.684, 2.677, 5.222], [6.128, 10.301, 8.59], [5.193, 3.584, 12.462], [9.774, 9.672, 11.026], [8.797, 4.752, 7.284], [5.969, 1.33, 9.157], [0.461, 5.678, 9.302], [2.145, 7.383, 7.713], [10.11, 0.345, 8.406], [5.531, 2.868, 9.578], [1.486, 8.969, 12.592], [3.845, 3.062, 9.537], [0.971, 0.713, 7.643], [4.201, 2.12, 5.648], [4.209, 0.537, 5.285], [8.827, 8.846, 5.739], [3.857, 2.661, 12.608], [10.271, 0.398, 10.036], [0.707, 1.694, 6.36], [6.186, 9.282, 5.718], [2.077, 8.446, 6.481], [9.853, 7.606, 6.048], [4.667, 9.713, 6.106], [6.992, 1.833, 16.197], [5.618, 8.702, 12.558], [10.439, 4.163, 11.507], [6.324, 4.082, 8.815], [0.854, 7.152, 8.678], [9.808, 5.149, 10.33], [7.365, 2.613, 7.353], [8.33, 7.928, 13.366], [4.688, 10.034, 7.695], [6.033, 9.234, 9.811], [4.166, 7.451, 10.941], [1.059, 8.07, 9.97], [0.582, 1.178, 15.044], [10.065, 7.369, 7.675], [2.804, 2.816, 5.074], [7.881, 3.848, 8.27], [3.921, 10.097, 11.261], [10.331, 2.56, 11.863], [1.689, 9.894, 7.085], [1.978, 3.761, 7.351], [2.333, 5.564, 11.696], [8.07, 5.333, 13.256], [3.549, 8.567, 5.805], [7.71, 10.076, 7.742], [5.023, 8.89, 11.071], [3.667, 6.308, 12.05], [2.926, 2.761, 8.22], [8.186, 3.61, 5.056], [1.425, 3.113, 5.966], [9.123, 6.381, 11.125], [4.836, 10.236, 15.522], [2.154, 4.551, 14.817], [9.021, 6.569, 12.801], [9.863, 1.858, 10.466], [9.142, 2.248, 12.885], [0.896, 9.134, 11.142], [9.304, 6.249, 5.312], [7.235, 2.443, 5.73], [7.643, 9.903, 6.131], [7.726, 0.898, 5.44], [8.763, 4.107, 9.608], [4.861, 5.204, 12.347], [0.268, 4.088, 5.396], [0.856, 7.983, 5.497], [8.424, 4.785, 22.685], [1.926, 4.752, 18.007], [1.88, 3.032, 22.309], [1.295, 2.141, 12.364], [8.422, 1.285, 22.681], [0.408, 10.033, 20.924], [9.795, 8.282, 21.21], [1.82, 8.007, 18.534], [9.838, 6.464, 17.049], [0.406, 3.034, 20.922], [5.534, 8.2, 17.338], [4.34, 4.822, 19.127], [2.072, 2.214, 17.066], [3.131, 10.04, 20.726], [3.946, 1.246, 19.014], [1.88, 10.033, 22.311], [1.881, 6.531, 22.305], [7.131, 6.532, 22.313], [8.09, 1.39, 15.117], [3.329, 3.133, 18.352], [4.547, 8.285, 21.208], [3.03, 9.919, 18.629], [3.175, 8.285, 22.677], [8.397, 10.153, 18.568], [8.521, 6.372, 18.574], [9.993, 4.241, 14.807], [7.127, 3.032, 22.31], [4.241, 6.527, 17.076], [8.614, 3.152, 18.597], [0.631, 4.956, 16.261], [0.732, 1.284, 22.737], [5.918, 3.048, 11.103], [3.175, 4.782, 22.676], [9.794, 1.283, 21.21], [8.196, 3.545, 14.135], [5.983, 8.286, 22.738], [5.656, 3.032, 20.92], [1.658, 6.807, 16.027], [1.305, 10.231, 17.74], [10.009, 3.201, 17.186], [0.28, 1.308, 16.939], [3.133, 6.534, 20.722], [5.555, 1.151, 15.856], [5.659, 6.534, 20.923], [4.542, 1.282, 21.21], [0.734, 4.786, 22.735], [6.646, 9.461, 18.291], [8.382, 10.033, 20.726], [7.13, 10.033, 22.31], [9.792, 4.783, 21.21], [8.425, 8.283, 22.683], [5.869, 4.998, 16.807], [0.734, 8.28, 22.736], [2.963, 6.368, 18.606], [0.387, 8.322, 17.066], [9.629, 1.301, 19.073], [5.856, 8.961, 15.394], [7.27, 4.628, 18.38], [5.675, 5.957, 15.105], [8.381, 6.533, 20.727], [0.409, 6.532, 20.916], [5.982, 4.783, 22.734], [4.426, 3.593, 16.778], [9.67, 4.818, 19.182], [4.546, 4.783, 21.206], [5.981, 1.282, 22.736], [3.128, 3.028, 20.723], [3.173, 1.284, 22.686], [6.956, 6.839, 17.401], [8.378, 3.036, 20.726], [4.326, 8.264, 19.066], [5.661, 10.034, 20.917], [3.549, 9.138, 13.019], [4.051, 9.74, 16.886], [1.141, 4.866, 13.029], [7.13, 3.474, 16.046], [9.399, 10.17, 14.12], [0.385, 8.879, 15.167], [3.365, 7.159, 13.516], [3.545, 6.043, 15.19], [9.397, 8.309, 18.943], [2.925, 1.355, 11.334], [6.242, 3.282, 13.619], [3.737, 10.468, 14.393], [7.447, 1.55, 17.743], [1.342, 7.612, 14.099], [2.706, 2.238, 14.664], [6.414, 7.471, 13.9], [9.403, 10.036, 16.856]]}, "run_times": ["melt and quench of 2 cells with the learned potential PET-MAD, 64 runs (161 atoms): 1,964 to 5,217 s each on 4 vCPUs (AMD EPYC, Intel Xeon).", "r²SCAN relaxation, 127 runs (161 atoms): 102 to 968 s each on 16 vCPUs (AMD EPYC, Intel Xeon).", "HSE06 single point, 4 runs (161 atoms): 380 to 702 s each on 16 vCPUs (AMD EPYC, Intel Xeon)."]}